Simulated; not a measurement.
{"formula": "Rb2SiTe3", "space_group": "P-1", "property": "electric field gradients and quadrupole couplings", "method": {"name": "r²SCAN+rVV10", "program": "dft", "known_error": "In our tests on 74 crystals, 83 quadrupole couplings of various elements lay typically 10% from the measured ones, and within 25% four times in five, though small ones can be far off."}, "notes": ["The gradients are for atoms at rest. Vzz is the tensor's principal value of largest size. A coupling is the size of eQVzz/h, for the isotope's tabulated quadrupole moment Q (Stone, IAEA, INDC(NDS)-0833, 2021). A site's number counts its element's sites in the structure's order.", "Spin–orbit coupling is left out, which can move the gradients at and beside Te. In our tests it moved some heavy elements' by next to nothing, and Bi's in Bi₂Se₃ by over half.", "The remaining notes are on the crystal's structure and ground state.", "The gap in r²SCAN+rVV10 is typically 20 to 30% too narrow, by our tests."], "caution": "Some of these results are doubtful; see the notes after them.", "structure": {"cell": {"a": 7.477, "b": 7.993, "c": 9.429, "alpha": 73.1, "beta": 71.36, "gamma": 66.26}, "sites": [["Rb", "2i", 0.0953, 0.197, 0.1232], ["Rb", "2i", 0.3577, 0.5407, 0.3168], ["Si", "2i", 0.3656, 0.0556, 0.6832], ["Te", "2i", 0.1583, 0.3772, 0.7165], ["Te", "2i", 0.2807, 0.9568, 0.4793], ["Te", "2i", 0.38, 0.813, 0.9151]], "relaxed_in": "r²SCAN+rVV10", "starting_structure": "a calculated one from the Alexandria database"}, "values": {"sites": {"Rb1": {"Vzz_1e21_V_per_m2": 2.55, "asymmetry": 0.51, "Vzz_axis": "at 56° to its shortest bond (to Te)", "isotope": "87Rb", "quadrupole_coupling_size_MHz": 8.23, "highest_NQR_line_MHz": 4.29}, "Rb2": {"Vzz_1e21_V_per_m2": 2.6, "asymmetry": 0.91, "Vzz_axis": "at 59° to its shortest bond (to Te)", "isotope": "87Rb", "quadrupole_coupling_size_MHz": 8.39, "highest_NQR_line_MHz": 4.73}, "Si": {"Vzz_1e21_V_per_m2": -2.49, "asymmetry": 0.91}, "Te1": {"Vzz_1e21_V_per_m2": 53.7, "asymmetry": 0.16}, "Te2": {"Vzz_1e21_V_per_m2": -49.8, "asymmetry": 0.57}, "Te3": {"Vzz_1e21_V_per_m2": 55.2, "asymmetry": 0.09}}}, "ground_state": {"method": "r²SCAN+rVV10", "program": "dft", "energy_above_hull_meV_per_atom": 8, "magnetic_order": "none"}, "notes_on_the_results": {"notes": ["Where the asymmetry is near 1, Vzz's sign and axis say little."]}, "run_times": {"this_property": ["r²SCAN+rVV10 single point with electric field gradients (12 atoms, 90 k-points): 7 s on 16 vCPUs (AMD EPYC)."]}}